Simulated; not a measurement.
{"formula": "BaCuPaSe4", "space_group": "P2_1/m", "property": "Bader charges", "method": {"name": "r²SCAN+rVV10, with Bader's analysis of the density", "program": "our DFT code", "known_error": "In our tests on over 100 crystals, our DFT code's and VASP's mean charges of an element differed by 0.01 e in the median, and by about 0.3 e at most, in perchlorates, where our DFT code's match a calculation with all the electrons."}, "notes": ["Sites are numbered by element in the order of the structure's list, and are given only where an element's atoms differ by 0.05 e or more.", "A Bader charge is not an oxidation state: in a salt it's usually smaller, and in an alloy it also counts how the atoms share the space.", "Our own script averages the atoms' charges, and gives any maximum of the density on a bond between two like atoms of a non-metal or metalloid to those atoms.", "The values leave out spin–orbit coupling.", "The remaining notes are on the crystal's structure and ground state.", "Few compounds of Pa have been made, so a missing competing phase is likelier than usual.", "r²SCAN+rVV10 puts Cu's and Ag's filled d levels too high, so such a compound's gap is typically 0.6 to 1.1 eV too narrow, and can close.", "With spin–orbit coupling a gap in r²SCAN+rVV10 is usually too narrow, so it needn't be nearer the real one than the gap without."], "structure": {"cell": {"a": 6.448, "b": 6.707, "c": 8.811, "beta": 109.61}, "sites": [["Ba", "2e", 0.232, 0.25, 0.052], ["Cu", "2e", 0.7771, 0.25, 0.6731], ["Pa", "2e", 0.2384, 0.25, 0.5602], ["Se", "2e", 0.5436, 0.25, 0.4057], ["Se", "2e", 0.5886, 0.25, 0.8618], ["Se", "4f", 0.0342, 0.5171, 0.7137]], "relaxed_in": "r²SCAN+rVV10", "starting_structure": "a calculated one from the Alexandria database"}, "values": {"mean_charges_e": {"Ba": 1.47, "Cu": 0.34, "Pa": 2.14, "Se": -0.99}, "charges_of_unlike_sites_e": {"Se1": -0.96, "Se2": -1.08, "Se3": -0.96}, "mean_basin_volumes_Å3": {"Ba": 27.1, "Cu": 13.2, "Pa": 20.3, "Se": 29.7}}, "ground_state": {"method": "r²SCAN+rVV10", "program": "our DFT code", "energy_above_hull_meV_per_atom": 10, "magnetic_order": "none"}, "run_times": {"this_property": ["Our DFT code, r²SCAN+rVV10 single point with Bader charges (14 atoms, 120 k-points): 32 s on 16 vCPUs (Intel Xeon)."]}}